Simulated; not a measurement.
{"formula": "Cs5AsSe4F2", "space_group": "Amm2", "property": "band gap", "method": {"name": "HSE06, without phonons or spin–orbit coupling, but for the values that name the coupling", "program": "dft", "known_error": "In our tests on 150 semiconductors to which it gave 1 to 4 eV, HSE06 missed the measured gap by 0.3 eV on average, and was up to about 1 eV too narrow in ionic ones."}, "notes": ["Coordinates of k are in the reciprocal axes of the conventional cell."], "values": {"band_gap_eV": 2.32, "gap_type": "direct", "valence_top_at": "zone-boundary point k = (0, 1, 0)", "conduction_bottom_at": "zone-boundary point k = (0, 1, 0)", "least_direct_gap_eV": 2.32, "band_gap_with_spin_orbit_eV": 2.3}, "structure": {"cell": {"a": 9.119, "b": 12.535, "c": 7.984}, "sites": [["Cs", "2a", 0, 0, 0], ["Cs", "8f", 0.2207, 0.2029, 0.3727], ["As", "2b", 0.5, 0, 0.879], ["Se", "4c", 0.2921, 0, 0.7094], ["Se", "4e", 0.5, 0.1462, 0.0558], ["F", "4d", 0, 0.2136, 0.11]], "relaxed_in": "r²SCAN+rVV10", "starting_structure": "a calculated one from the Alexandria database"}, "ground_state": {"method": "r²SCAN+rVV10", "program": "dft", "energy_above_hull_meV_per_atom": 87, "band_gap_eV": 1.59, "magnetic_order": "none"}, "notes_on_the_results": {"notes": ["The valence bands are as high at the zone-boundary point k = (0.5, 1, 0), to within 0.01 eV.", "The gap with spin–orbit coupling is HSE06's, less the 0.02 eV that the coupling takes from the gap in r²SCAN on this structure."]}, "run_times": {"this_property": ["HSE06 single point with band energies (12 atoms, 3×3×3 k-mesh, bands at 5 k-points): 26 s on 16 vCPUs (Intel Xeon).", "r²SCAN single point, 2 runs (12 atoms): 23 s (3×3×3 k-mesh) and 48 s (96 k-points) on 4 vCPUs (Intel Xeon).", "r²SCAN single point with band energies, 2 runs (12 atoms, 3×3×3 k-mesh): 25 s (bands at 8 k-points) and 49 s (bands at 33 k-points) on 4 vCPUs (Intel Xeon).", "r²SCAN+SOC single point with band energies (12 atoms, 3×3×3 k-mesh, with a search for the band edges over many further k-points): 2.1 min on 16 vCPUs (Intel Xeon).", "Together these used 50 vCPU-minutes.", "Of these, the runs added for a study of the band edges with spin–orbit coupling (methods run: r²SCAN, r²SCAN+SOC) used 43 vCPU-minutes.", "A calculation may also rest on runs that weren't added for it."]}}